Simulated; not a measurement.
{"formula": "UNi4P2", "space_group": "P4_2/mnm", "property": "electric field gradients and quadrupole couplings", "method": {"name": "r²SCAN", "program": "our DFT code", "known_error": "In our tests on 74 crystals, none a known magnet or with a U, 83 quadrupole couplings lay typically 10% from the measured ones, but small ones can be far off, and in four salts with nearly degenerate d orbitals Fe's Mössbauer splittings were mostly 1.6 to 3 times too large."}, "notes": ["The gradients are for atoms at rest. Vzz is the tensor's principal value of largest size. A coupling is the size of eQVzz/h, for the isotope's tabulated quadrupole moment Q (Stone, IAEA, INDC(NDS)-0833, 2021).", "Spin–orbit coupling is left out, which can move the gradients at and beside U. In our tests it moved some heavy elements' by next to nothing, and Bi's in Bi₂Se₃ by over half.", "The gradient at Ni is less sure than the known error says. In our repeats of gradients over 0.3 × 10²¹ V/m² that passed our other checks, our DFT code's and VASP's sizes differed by over a quarter at 17 of 48 sites of Ni and 12 of 44 of Ir, against 4% of all others.", "The gradients are those of the magnetic state, whose order, uneven filling of the orbitals or slight distortion can give a site a gradient or an asymmetry that the structure's symmetry forbids. Where it makes a site's atoms differ, the largest is given. An NQR line leaves out the hyperfine field of that order, which would split it.", "The remaining notes are on the crystal's structure and ground state.", "A partly filled 5f shell has several states in r²SCAN, and a calculation can end in one that is up to 0.1 eV per atom above the lowest, with another gap and another ranking of the magnetic orders. In our tests, r²SCAN's volumes for metals with moments on uranium ran from 4% too small to 7% too large.", "DFT can miss strong correlation in the 5f bands of uranium, so the real states at the Fermi level may be quite different.", "r²SCAN can give a metal moments that are too large, or that the real one lacks, and can choose the wrong order."], "caution": "Some of these results are doubtful; see the notes after them.", "values": {"sites": {"U": {"Vzz_1e21_V_per_m2": null}, "Ni": {"Vzz_1e21_V_per_m2": -1.56, "asymmetry": 0.54, "Vzz_axis": "at right angles to c", "isotope": "61Ni", "quadrupole_coupling_size_MHz": 6.11, "highest_NQR_line_MHz": 3.2}, "P": {"Vzz_1e21_V_per_m2": -4.42, "asymmetry": 0.73}}}, "structure": {"cell": {"a": 7.042, "c": 3.628}, "sites": [["U", "2a", 0, 0, 0], ["Ni", "8i", 0.1603, 0.588, 0], ["P", "4f", 0.2799, 0.2799, 0]], "relaxed_in": "r²SCAN", "starting_structure": "a calculated one from the Materials Project"}, "ground_state": {"method": "r²SCAN", "program": "our DFT code", "energy_above_hull_meV_per_atom": 0, "magnetic_order": "antiferromagnetic"}, "notes_on_the_results": {"notes": ["In 10²¹ V/m², Vzz comes out as −5.85 (asymmetry 0.53) at U. That isn't given as a value, since the f shell may be partly filled, and this calculation can't be relied on for which of its orbitals are filled.", "By Löwdin's projections, Ni's d orbitals hold 8.87 electrons, and dxy + dx²−y² − (dxz + dyz)/2 − dz² is −0.09, with z along the axis of Vzz. These counts move charge from anions to cations, so they compare only between sites with like neighbours, and to about 0.03 electron. A positive imbalance makes Vzz more positive, but uneven p orbitals, which aren't counted, often outweigh it.", "At P, a coarser mesh of k-points may change the gradient by up to a quarter, or by 0.04 × 10²¹ V/m² where it is small.", "The remaining notes are on the crystal's structure and ground state.", "The ground state's moments on uranium are the spins alone, without the orbital moments that spin–orbit coupling brings. The real moments on uranium, and their order, may be quite different, and in many such metals they vanish."]}, "run_times": {"this_property": ["Our DFT code, r²SCAN single point with electric field gradients, 2 runs (14 atoms, spin-polarised): 61 s (450 k-points) and 2.2 min (1,078 k-points) on 16 vCPUs (AMD EPYC).", "Our DFT code, r²SCAN single point (14 atoms, 450 k-points, spin-polarised): 68 s on 16 vCPUs (AMD EPYC).", "Together these used 69 vCPU-minutes."]}}